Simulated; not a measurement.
{"formula": "Ba2SnIr3O12", "space_group": "C2", "property": "band gap", "method": {"name": "HSE06, without phonons or spin–orbit coupling", "program": "dft", "known_error": "In our one test on a magnet of a 4d or 5d metal HSE06's gap was about 2 eV wider than the measured one, and in 44 magnetic insulators of 3d metals it missed by 0.7 eV on average."}, "notes": ["Whether the gap is direct is judged in the zone of the magnetic cell, which is twice as large as the crystal's primitive cell and folds its bands.", "HSE06 with spin–orbit coupling isn't set up here for magnets.", "Spin–orbit coupling, which is left out, may change this gap.", "An atomic sphere holds only a third to three quarters of a 4d or 5d ion's spin.", "The remaining notes are on the crystal's structure and ground state.", "The ground state's band edges weren't searched for again with spin–orbit coupling, so its gap with that may be too wide. The ground state's two gaps alone don't show whether spin–orbit coupling has inverted the bands.", "The magnetic orders were compared without spin–orbit coupling, which is strong on Ir, and can change which is lowest.", "r²SCAN can choose the wrong magnetic order, or give one to a crystal that really has none."], "caution": "Some of these results are doubtful; see the notes after them.", "values": {"band_gap_eV": 1.11, "gap_type": "indirect, but nearly direct", "least_direct_gap_eV": 1.12, "band_gap_with_spin_orbit_eV": null, "sizes_of_the_largest_moments_within_atomic_spheres_μB": {"Ir": 1.07, "O": 0.19}}, "structure": {"cell": {"a": 12.383, "b": 7.115, "c": 7.253, "beta": 125.75}, "sites": [["Ba", "4c", 0.1083, 0, 0.3567], ["Sn", "2a", 0, 0.5673, 0], ["Ir", "2b", 0, 0.5768, 0.5], ["Ir", "4c", 0.2478, 0.3282, 0.0053], ["O", "4c", 0.0874, 0.5951, 0.3462], ["O", "4c", 0.1143, 0.7838, 0.6752], ["O", "4c", 0.1149, 0.386, 0.6949], ["O", "4c", 0.1213, 0.7944, 0.0588], ["O", "4c", 0.1333, 0.3527, 0.102], ["O", "4c", 0.177, 0.0776, 0.8972]], "relaxed_in": "r²SCAN", "starting_structure": "a calculated one from the Alexandria database"}, "ground_state": {"method": "r²SCAN", "program": "dft", "energy_above_hull_meV_per_atom": 86, "band_gap_eV": 0.21, "band_gap_with_spin_orbit_eV": 0.1, "magnetic_order": "antiferromagnetic"}, "notes_on_the_results": {"notes": ["HSE06 can hold up moments and open a false gap in a compound of a 4d or 5d metal that is really a metal, as many ruthenates and molybdates are.", "The remaining notes are on the crystal's structure and ground state.", "The crystal's relaxation began in space group R-3m with 18 atoms in the primitive cell, and didn't keep that symmetry."]}, "run_times": {"this_property": ["HSE06 single point with band energies, 2 runs (36 atoms, 15 k-points, spin-polarised): 3.0 min (bands at 8 k-points) and 3.0 min (bands at 7 k-points) on 16 vCPUs (Intel Xeon)."]}}